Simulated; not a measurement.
{"formula": "PaIrPd2", "space_group": "P4/mmm", "property": "optical response and colour of a metal", "method": {"name": "r²SCAN", "program": "dft", "known_error": "In our tests on 21 metals, its reflectance near 633 nm missed the measured one by 4 percentage points in the median, but by 19 to 28 in copper, TiN and AuAl₂, and in an earlier test by 38 in VN."}, "notes": ["The spectrum is that of independent particles, without local fields or spin–orbit coupling. The free electrons' damping isn't calculated, but taken as 0.1 eV. The transitions between bands are smeared by 0.1 eV, and their lifetimes, which would smooth peaks and dips, are left out.", "A reflectance is a flat surface's at normal incidence, and the colour is that of its mirror reflection in daylight. They and ε are means over polarisations. The film is free-standing and has that mean ε, and the sunlight is AM1.5G. The sphere is far smaller than the wavelength, and a value for a range is a mean over photon energy. The dip is the lowest clear local minimum from 390 to 750 nm, and its place is only rough.", "Correlation, which makes the electrons of a narrow f band heavier, is left out, so the real plasma energies are probably lower. r²SCAN misplaces the f levels of Pa, so the transitions from or to them are unreliable.", "The remaining notes are on the crystal's structure and ground state.", "Few compounds of Pa have been made, so a missing competing phase is likelier than usual.", "DFT can miss strong correlation in the 5f bands of protactinium, so the real states at the Fermi level may be quite different."], "caution": "Some of these results are doubtful; see the notes after them.", "structure": {"cell": {"a": 4.012, "c": 4.275}, "sites": [["Pa", "1a", 0, 0, 0], ["Ir", "1c", 0.5, 0.5, 0], ["Pd", "2e", 0, 0.5, 0.5]], "relaxed_in": "r²SCAN", "starting_structure": "a calculated one from the Open Quantum Materials Database"}, "values": {"unscreened_plasma_energy_of_free_electrons_eV": null, "polarisation_of_plasmon_and_onset": "none, as they are those of the mean ε", "lowest_plasmon_eV": null, "interband_onset_eV": null, "reflectance_percent": {"450 nm": 49, "550 nm": 53, "633 nm": 53, "650 nm": 52}, "permittivity_at_633_nm": {"ε1": 21, "ε2": 25}, "dip_in_reflectance": {"wavelength_nm": 430, "reflectance_percent": 49}, "interband_ε2": {"0.5 eV": 18, "0.75 eV": 18, "1 eV": 19, "1.25 eV": 25, "1.5 eV": 23, "2 eV": 25, "3 eV": 21, "5 eV": 13}, "colour_CIELAB": {"L*": 77, "a*": 0, "b*": 3, "C*": 3}, "sunlight_absorbed_by_an_opaque_piece_percent": 48, "daylight_through_a_10_nm_film_percent": 17, "width_of_hyperbolic_range_eV": 0.0, "absorption_of_a_small_sphere_in_water_um2_per_um3": {"400 to 700 nm": 6.8, "700 to 1350 nm": 2.5}, "mean_interband_ε2_from_800_to_2500_nm": 21}, "ground_state": {"method": "r²SCAN", "program": "dft", "energy_above_hull_meV_per_atom": 0, "magnetic_order": "none"}, "notes_on_the_results": {"notes": ["In this method it is a semimetal, whose few free carriers depend on how the Fermi level is smeared. Their plasma energy comes out about 1.0 eV, which is too rough to count as a value, and the plasmon gets none either.", "Up to 8 eV, the mean ε₂ of the transitions between bands has local peaks of 28 at 1.4 eV, 25 at 2.1 eV and 36 at 4.0 eV. It is already over 1 at 0.3 eV, the lowest energy that is looked at, so no onset is given.", "At 633 nm, depending on the polarisation, it reflects 51% across c and 57% along c, a contrast of 7 points by the unrounded values.", "The absorption of a small sphere of it in water has no strong, clear peak between 0.5 and 5 eV, but rises to 39 μm² per μm³ by 5 eV. The sphere's plasmon needs ε₁ near −3.5 and a small ε₂.", "The remaining notes are on the crystal's structure and ground state.", "Spin–orbit coupling takes the ground state's density of states at the Fermi level from 0.21 to 0.16 per eV per atom."]}, "run_times": {"this_property": ["r²SCAN single point with independent-particle optics (4 atoms, 864 k-points, 83 bands, k·p interpolation between the k-points): 28 s on 4 vCPUs (AMD EPYC)."]}}